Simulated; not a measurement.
{"step": "Al(CH3CH(CH2)CH3)2* + TiCpCl3* → Al(CH3CH(CH2)CH3)2Cl* + TiCpCl2*", "abbreviations": {"CH3CH(CH2)CH3": "isobutyl, C4H9", "Cp": "cyclopentadienyl, C5H5"}, "face": "Al₃Ti(110)", "about": "Part of a network of reactions for the thermal atomic layer deposition of Al3Ti on itself. The slab was cut from the crystal at rev-vdW-DF2's lattice (a = 3.833, c = 8.610 Å), and is 8.1 Å thick, with its lowest 57% of atoms held and Al outermost. In rev-vdW-DF2 it had the lowest surface energy of 23 endings of 9 low-index faces that aren't polar, each in its smallest cell, at chemical potentials midway between those of the film's equilibria with its two neighbouring solids. In rev-vdW-DF2's tests of this slab with Cl, CO and an adatom, a finer k-mesh than the energies' moved an energy of adsorption by up to 0.03 eV (1.9%), a wider cell (where the site was the same) by 0.007 eV (0.5%), and more held layers by 0.07 eV (4.5%), where the percentages are of those energies' mean size.", "method": "Plane-wave PAW DFT in our DFT code. rev-vdW-DF2 made the structures and vibrations, from starts that learned potentials proposed, and r²SCAN+rVV10, optB88-vdW and RPBE are single points on those structures. optB88-vdW is close kin to rev-vdW-DF2, so their agreement shows little, and RPBE has no dispersion, so it binds large fragments too weakly. A star marks what is adsorbed. Each fragment is alone in its cell on a clean face, where a film that grows is crowded and rough. Energies are electronic, with no zero-point energy unless they say so. The slab is Al88Ti24, with its lowest 64 atoms held, in a cell of 1.87 nm² by 27.5 Å, with a dipole correction. Its k-mesh is 2×2 shifted for structures and 2×2 shifted for energies, which are extrapolated from a Gaussian smearing of 0.2 eV. Each energy had a search for lower electronic states. rev-vdW-DF2's also tested for a magnet, and the other methods have spin only where it found one. Wavenumbers are with the slab held still, so by the reduced mass the stretch of a bond to one of its atoms is too low, by up to about half where that atom is much the lighter. Reactants and products are each at their lowest found, and apart, from runs that aren't among those timed here. For a metal complex that any cycle doses, a whole silane, H2, O2, O3 and N2O, that is only among the forms in which it lands from the gas. Atoms count as bonded within 1.22 times the sum of their covalent radii plus 0.1 Å, and hollows of different stacking aren't told apart.", "search": "The learned potential PET-MAD began 18 scans and 40 guesses with the bonds half made, and refined the lowest, which it also tried at 24 other places. Another learned potential climbed from 32 copies of the lowest tops. DFT tried 2 of the lowest paths, and a lower one may exist. Moves between sites and conformers are taken to be faster than the step. One calculator jumped between all these structures, which is the likely cause of any warning on its trajectory's energy.", "known_errors": ["Against 15 barriers of small molecules on Ru, Rh, Ir and NiAl, derived from measurements (three are those of functionals that match molecular beams, one of them RPBE), the mean absolute error was 0.41 eV (46% of the mean size) in rev-vdW-DF2, 0.50 (55%) in r²SCAN+rVV10, 0.35 (39%) in optB88-vdW and 0.16 (18%) in RPBE. On average rev-vdW-DF2 put the 7 from the gas 0.56 eV (77%) too low, the 5 splittings on the surface 0.29 eV (31%) too low and the 3 recombinations 0.28 eV (22%) too high. In rev-vdW-DF2, 29 differences between them of over 0.2 eV (0.87 on average) were 58% off, and 86% had the right sign. So rev-vdW-DF2 missed our pass mark (0.2 eV and 25%, with differences under 50% off and 85% right in sign). RPBE met it. Trends between faces are barely tested. No measured case had a halogen, a precursor or a large ligand, or was on Mo or a silicide.", "In all 26 whole reactions that were checked against tabulated enthalpies (of metal halides, carbonyls and RuO₄), all four methods put the way from the gaseous precursor to the film too far uphill, by a mean 1.6 to 1.9 eV a molecule (47% to 57% of the mean size). Their spread doesn't show this error, and how it's shared among the steps is unknown.", "A random 162 steps were searched again on PET-MAD alone, about three times as hard and from another seed. In rev-vdW-DF2 its top was over 0.1 eV lower (about 14% of a typical barrier) in 24, and that much higher in 11. Only 10 of the lower ones were converged saddles that lead to the products, and those were at most 0.5 eV lower.", "As a test of the program alone, VASP made r²SCAN+rVV10 single points on the same structures for 1099 steps of smaller fragments without spin. Its barriers differed from our DFT code's by a mean 0.004 eV (0.6% of their mean size), and by at most 0.03."], "outcome": "The top is a saddle that was converged on DFT's forces, with a negative curvature along its mode. DFT relaxations from its two sides gave the structures before and after it. Those could stop at 0.05 eV/Å, so either may be a shelf and no true minimum.", "top_above_the_reactants_eV": {"rev-vdW-DF2": -0.1, "r²SCAN+rVV10": -0.01, "optB88-vdW": -0.1, "RPBE": 0.53, "range": "0.63 eV, 341% of their mean size (0.09 eV without RPBE)"}, "reaction_energy_eV": {"rev-vdW-DF2": -0.96, "r²SCAN+rVV10": -1.02, "optB88-vdW": -0.83, "RPBE": -0.25, "range": "0.77 eV, 101% of their mean size (0.19 eV without RPBE)", "signs": "agree"}, "rates": {"about": "By transition-state theory, at kT/h over the highest in free energy of the top and the two sides, with no tunnelling, diffusion or count of equivalent paths. Where two fragments meet, a constant is per site, and is to be multiplied by both coverages. The adsorbate's atoms vibrate harmonically on a rigid slab, with imaginary modes and those under 50 cm⁻¹ raised to that, which understates the entropy of what is loosely bound.", "°C": [200, 300, 400], "forward": {"rev-vdW-DF2_zero_point_change_to_the_top_eV": 0.0, "rev-vdW-DF2_prefactor_over_the_top_at_300_°C_per_s": "1.2e+11", "log10_rate_constant_per_s": {"rev-vdW-DF2": [12.2, 12.0, 11.8], "r²SCAN+rVV10": [11.1, 11.1, 11.1], "optB88-vdW": [12.1, 11.9, 11.8], "RPBE": [5.4, 6.4, 7.1], "range": [6.8, 5.6, 4.7], "range_without_RPBE": [1.1, 0.9, 0.7]}}, "backward": {"rev-vdW-DF2_zero_point_change_to_the_top_eV": 0.0, "rev-vdW-DF2_prefactor_over_the_top_at_300_°C_per_s": "5.9e+12", "log10_rate_constant_per_s": {"rev-vdW-DF2": [3.6, 5.2, 6.3], "r²SCAN+rVV10": [2.0, 3.9, 5.2], "optB88-vdW": [5.0, 6.4, 7.3], "RPBE": [4.4, 5.9, 6.9], "range": [3.0, 2.5, 2.1], "range_without_RPBE": [3.0, 2.5, 2.1]}}}, "in_rev-vdW-DF2": {"apart": {"Al(CH3CH(CH2)CH3)2*": "Al to 4 Al and 1 Ti", "TiCpCl3*": "Cl to 1 Al (×2)", "Al(CH3CH(CH2)CH3)2Cl*": "Al to 3 Al and 1 Ti; C to 1 Al; Cl to 1 Al", "TiCpCl2*": "Ti to 4 Al and 1 Ti; Cl to 1 Al (×2)"}, "along_the_path": {"before": {"eV_against_the_top_on_the_structures_mesh": -0.07, "parting_Ti28–Cl41_Å": 2.61, "forming_Al1–Cl41_Å": 3.53, "bonded": "Al to 3 Al and 1 Ti; Ti to 2 Al; Cl to 1 Al (×3)"}, "top": {"eV_against_the_top_on_the_structures_mesh": 0.0, "parting_Ti28–Cl41_Å": 3.23, "forming_Al1–Cl41_Å": 3.09, "bonded": "Al to 4 Al and 1 Ti; Ti to 2 Al; Cl to 1 Al (×3)"}, "after": {"eV_against_the_top_on_the_structures_mesh": -0.16, "parting_Ti28–Cl41_Å": 4.26, "forming_Al1–Cl41_Å": 2.41, "bonded": "Al to 3 Al and 1 Ti; C to 1 Al; Ti to 2 Al; Cl to 1 Al (×3)"}}, "at_the_top": {"bonds_to_the_slab_Å": {"Al1–Ti(s)": [2.92], "Al1–Al(s)": [2.96, 3.02, 3.12, 3.13], "Ti28–Al(s)": [2.78, 3.21], "Cl39–Al(s)": [2.35], "Cl40–Al(s)": [2.35], "Cl41–Al(s)": [2.28]}, "own_bonds_Å": {"Al1–C2": 2.02, "C2–C5": 1.54, "C5–C7": 1.53, "C5–C11": 1.53, "Al1–C15": 2.03, "C15–C18": 1.54, "C18–C20": 1.53, "C18–C24": 1.53, "Ti28–C29": 2.36, "Ti28–C31": 2.39, "C29–C31": 1.42, "Ti28–C33": 2.38, "C31–C33": 1.42, "Ti28–C35": 2.37, "C33–C35": 1.42, "Ti28–C37": 2.37, "C29–C37": 1.42, "C35–C37": 1.41, "Ti28–Cl39": 2.5, "Ti28–Cl40": 2.45}, "bader_charge_e": -1.43, "bader_charges_e": {"Al1": 1.47, "C2": -0.67, "C5": 0.09, "C7": 0.02, "C11": 0.02, "C15": -0.67, "C18": 0.09, "C20": 0.01, "C24": 0.03, "Ti28": 1.39, "C29": -0.14, "C31": -0.16, "C33": -0.12, "C35": -0.14, "C37": -0.12, "Cl39": -0.79, "Cl40": -0.78, "Cl41": -0.82}, "work_function_eV": {"clean": 4.31, "with_it": 4.2}, "d_band_centre_of_the_bonded_atoms_when_clean_eV": 1.23, "moment_of_the_cell_μB": 0.97, "largest_move_of_a_slab_atom_Å": 0.18, "wavenumbers_cm-1": "65i 37 40 45 47 53 59 62 65 74 76 81 88 95 104 121 127 137 146 150 157 198 212 213 219 220 239 243 244 248 270 275 305 313 314 330 351 371 373 403 412 560 587 588 589 615 661 798 801 804 807 815 827 829 891 894 895 899 921 929 934 937 975 994 1003 1015 1040 1044 1056 1057 1125 1137 1140 1147 1152 1176 1184 1251 1292 1295 1301 1303 1341 1342 1359 1361 1362 1364 1375 1379 1420 1421 1428 1433 1434 1436 1446 1446 1449 1451 2825 2852 2861 2896 2898 2906 2908 2919 2922 2925 2950 2963 2979 2981 2985 2987 2998 3007 3121 3130 3135 3150 3156", "structure_Å": "Al1 0.00 0.00 1.67; C2 1.46 -0.93 2.70; H3 2.05 -1.52 1.97; H4 0.96 -1.69 3.34; C5 2.43 -0.13 3.59; H6 2.81 0.74 3.01; C7 1.74 0.42 4.84; H8 0.87 1.04 4.59; H9 2.43 1.03 5.44; H10 1.39 -0.42 5.47; C11 3.65 -0.98 3.98; H12 3.33 -1.87 4.54; H13 4.19 -1.33 3.08; H14 4.36 -0.41 4.60; C15 -1.63 0.38 2.80; H16 -2.57 0.54 2.23; H17 -1.43 1.37 3.24; C18 -1.92 -0.63 3.93; H19 -1.01 -0.73 4.55; C20 -2.27 -2.02 3.38; H21 -2.50 -2.73 4.20; H22 -1.45 -2.45 2.79; H23 -3.16 -1.97 2.73; C24 -3.05 -0.12 4.84; H25 -3.99 -0.01 4.27; H26 -3.24 -0.82 5.67; H27 -2.80 0.86 5.26; Ti28 0.65 6.13 2.35; C29 -0.55 7.81 3.50; H30 -1.54 8.09 3.14; C31 0.68 8.40 3.09; H32 0.80 9.27 2.45; C33 1.73 7.71 3.76; H34 2.79 7.91 3.64; C35 1.15 6.71 4.59; H36 1.69 6.00 5.20; C37 -0.26 6.78 4.43; H38 -0.98 6.13 4.91; Cl39 -1.64 5.15 2.29; Cl40 2.98 5.38 2.35; Cl41 0.78 2.90 2.39; Ti(s) 0.02 0.15 -1.24; Al(s) -2.40 -0.67 -0.03; Al(s) 2.43 0.93 -0.05; Al(s) 0.33 2.73 0.16; Al(s) -0.27 -2.41 -0.04; Al(s) 2.92 5.99 0.08; Al(s) 0.79 7.71 0.07; Al(s) -1.83 4.43 0.07"}}, "notes": ["TiCpCl3* is taken as it lands from the gas, with no full bond from its Ti to the slab. A form with one may be much lower, and may be the one in which it lands on another face.", "Whatever has over nine atoms other than H is in a wider cell than the rest. Each energy is taken against its own cell's clean slab.", "In rev-vdW-DF2, optB88-vdW the top lies below the reactants or the products, so the barrier is only the rise to the higher of those."], "doubts": ["Some of these results are doubtful; see the notes after them."], "notes_on_the_results": {"doubts": ["TiCpCl3* has a moment in r²SCAN+rVV10 that differs from rev-vdW-DF2's by over 2 μB, so that energy may include the slab's own magnetism.", "TiCpCl2* has a moment in r²SCAN+rVV10 that differs from rev-vdW-DF2's by over 2 μB, so that energy may include the slab's own magnetism.", "The top had the program's warning on its electronic state: unconfirmed state.", "The minimum just before the top, with the reactants side by side, lies 0.17 eV below them apart, so the barrier from there is that much higher."]}, "run_times": ["a search for a fragment's poses with the learned potential PET-MAD (139 atoms): 1,130 s on 16 vCPUs (AMD EPYC).", "a search for a step's saddles with the learned potential PET-MAD (153 atoms): 5,930 s on 16 vCPUs (Intel Xeon).", "rev-vdW-DF2 search for a saddle and its ends in our DFT code, with the learned potential PET-MAD choosing the steps, 2 runs (153 atoms): 903 to 926 s each on 16 vCPUs (AMD EPYC).", "rev-vdW-DF2 relaxation of a slab in our DFT code (112 atoms): 39 s on 16 vCPUs (AMD EPYC).", "rev-vdW-DF2 single point on a slab in our DFT code, with a search for lower electronic states, 3 runs (112 to 153 atoms): 21 to 202 s each on 16 vCPUs (AMD EPYC).", "r²SCAN+rVV10 single point on a slab in our DFT code, with a search for lower electronic states, 2 runs (112 to 153 atoms): 121 to 3,564 s each on 16 vCPUs (AMD EPYC, Intel Xeon).", "optB88-vdW single point on a slab in our DFT code, with a search for lower electronic states, 2 runs (112 to 153 atoms): 41 to 330 s each on 16 vCPUs (AMD EPYC).", "RPBE single point on a slab in our DFT code, with a search for lower electronic states, 2 runs (112 to 153 atoms): 27 to 156 s each on 16 vCPUs (AMD EPYC).", "searches for saddles and their ends with a learned potential, and not DFT (153 atoms): 22 s on one shared H100.", "rev-vdW-DF2 force constants of an adsorbate by finite differences in our DFT code, 7 runs (153 atoms): 1,215 to 4,124 s each on 16 vCPUs (AMD EPYC, Intel Xeon)."]}